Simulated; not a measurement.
{"formula": "GeSeS", "space_group": "P2_1/c", "property": "point defect", "of": {"defect": "F on Se's site"}, "method": {"name": "DD-RSH-CAM supercell at one k-point, with the atoms held where r²SCAN+rVV10 left them after a search in PBEsol, and corrected for its size", "program": "VASP 6.6.1, with our DFT code for the band gap and the permittivities, and pydefect 0.10.1 for the correction", "known_error": "Seventeen donors' levels were 0.19 eV from measured ones on average, but the six deeper than 0.1 eV were 0.4 off and the worst 1.7."}, "notes": ["Charges from +1 to −1 were calculated, in a supercell of 48 atoms whose images lie 11.5 Å apart. There, at one mean-value k-point, away from Γ, VASP relaxed ten defect structures with PBEsol, and then, with r²SCAN+rVV10, the best at each charge that the defect held. A relaxation stops, often at its first step in the second functional, once it is predicted to gain under 4 meV more in the first or 8 meV in the second, and that gain is counted. One that runs out of steps may have up to 50 meV left. The size correction (after Kumagai and Oba) uses a static permittivity of 5.7 to 8.2 by axis.", "Only the nearest neighbours are listed, so longer bonds may be left out.", "The remaining notes are on the crystal's structure and ground state.", "The gap in r²SCAN+rVV10 is typically 20 to 30% too narrow, by our tests."], "caution": "Some of these results are doubtful; see the notes after them.", "values": {"host_band_gap_eV": 3.2, "stable_charges": [1, 0, -1], "transition_levels": [{"charges": "+1/0", "above_valence_band_eV": 1.59, "below_conduction_band_eV": 1.6}, {"charges": "0/-1", "above_valence_band_eV": 1.81, "below_conduction_band_eV": 1.39}]}, "structure": {"cell": {"a": 6.207, "b": 8.434, "c": 5.989, "beta": 99.86}, "sites": [["Ge", "4e", 0.1269, 0.1388, 0.1275], ["Se", "4e", 0.2529, 0.6076, 0.5073], ["S", "4e", 0.2533, 0.1385, 0.4985]], "relaxed_in": "r²SCAN+rVV10", "starting_structure": "a calculated one, made by putting other elements into a structure from the Materials Project or the Crystallography Open Database and relaxing it with the learned potential PET-OMat"}, "ground_state": {"method": "r²SCAN+rVV10", "program": "our DFT code", "energy_above_hull_meV_per_atom": 7, "magnetic_order": "none"}, "notes_on_the_results": {"notes": ["VASP then ran DD-RSH-CAM on three of the defect's structures and on the perfect cell, with the atoms held. Those are the states that were stable in r²SCAN or might become so, and the hybrid hasn't tested any other charge. The valence-band top is the perfect cell's highest level, moved by r²SCAN's step from its k-point to the true top, and the gap of 3.2 eV is DD-RSH-CAM's by our DFT code. DD-RSH-CAM's share of exact exchange falls from 100% at short range to 18% at long range, which is the inverse of the crystal's electronic permittivity, and is half way between at 0.4 Å.", "As the Fermi level rises through the gap, the defect's charge goes from +1 to 0, then −1. (+1/0) lies 1.59 eV above the valence-band top and 1.60 eV below the conduction-band bottom. (0/−1) lies 1.81 eV above the valence-band top and 1.39 eV below the conduction-band bottom.", "Counting from the valence-band top, the study from r²SCAN+rVV10's energies, in HSE06's gap of 2.6 eV, has (+1/0) at 1.14 eV; (0/−1) at 1.36 eV. That puts (+1/0) 1.47 eV and (0/−1) 1.25 eV below HSE06's conduction-band bottom.", "At a charge of +1, it has 2 Ge at 1.98 Å, where Se had 2 Ge at 2.37 Å, and lies 0.9 Å off the site. At a charge of 0, with one unpaired electron and 63% of the atoms' spin on one Ge and one S, it has 1 Ge at 1.79 Å, where Se had 2 Ge at 2.37 Å (of which 1 Ge is now 2.82 Å away), and lies 0.9 Å off the site. At a charge of −1, it has 1 Ge at 1.78 Å, where Se had 2 Ge at 2.37 Å (of which 1 Ge is now 2.82 Å away), and lies 1.1 Å off the site, and one Ge atom has moved 0.8 Å towards the defect's site.", "At a charge of 0, DD-RSH-CAM leaves a force of 1.1 eV/Å, net of any in the perfect cell, on an atom, so that state might gain up to some tenths of an eV by relaxing.", "The charge 0 is stable by only 0.11 eV, which is within this method's error, so it may not be stable at all."]}, "run_times": {"this_property": ["Our DFT code, r²SCAN DFPT permittivity and Born charges with their ground state (12 atoms, 60 k-points, further k-points of its own for the field's response): 31 s on 16 vCPUs (AMD EPYC).", "Our DFT code, RPA@r²SCAN dielectric matrix at one q-point with its ground state (12 atoms, 2 k-points, 1,289 empty bands, 150 eV screening cutoff): 28 s on 16 vCPUs (AMD EPYC).", "Our DFT code, DD-RSH-CAM single point (12 atoms, 45 k-points): 2.5 min on 16 vCPUs (AMD EPYC).", "Our DFT code, DD-RSH-CAM's screened stand-in single point with band energies (12 atoms, 45 k-points, bands at 6 k-points): 4.2 min on 16 vCPUs (AMD EPYC).", "Our DFT code, r²SCAN single point, 2 runs (12 atoms): 9 s (36 k-points) and 17 s (126 k-points) on 4 vCPUs (AMD EPYC).", "Our DFT code, r²SCAN single point with band energies, 2 runs (12 atoms, 36 k-points): 8 s (bands at 56 k-points) and 12 s (bands at 95 k-points) on 16 vCPUs (AMD EPYC).", "Our DFT code, r²SCAN single point with band energies, 3 runs (12 atoms): from 13 s (36 k-points, bands at 30 k-points) to 17 s (60 k-points, bands at 4 k-points) on 4 vCPUs (AMD EPYC), summing to 46 s.", "Our DFT code, HSE06 single point with band energies (12 atoms, 45 k-points, bands at 6 k-points): 2.6 min on 16 vCPUs (AMD EPYC).", "Our DFT code, r²SCAN DFPT Γ-point phonons, permittivity and Born charges with their ground state (12 atoms, 60 k-points, further k-points of its own for the field's response): 53 s on 16 vCPUs (AMD EPYC).", "pydefect, finite-size charge corrections, 11 runs: 2 to 3 s each on 4 vCPUs (AMD EPYC), summing to 30 s.", "Its runs, timed or not, include those on the perfect crystal, and the semilocal search for the defect's structures."]}}